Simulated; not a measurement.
{"formula": "SrHfO3", "space_group": "I4/mcm", "property": "phonon spectrum", "method": {"name": "harmonic phonons by finite displacements in r²SCAN", "program": "Our DFT code for the forces and phonopy 4.13 for the interpolation, with our own scripts for the force constants and sums", "known_error": "In our tests of r²SCAN, 11 of 136 crystals with a measured structure had an imaginary mode, and in 7 crystals whose lowest mode was at 20i to 73i cm⁻¹, VASP's lay within 9 cm⁻¹ of it."}, "notes": ["The force constants are from frozen waves at 10 distinct wavevectors, on a superlattice that is at least 16 Å across.", "The LO–TO splitting is from Born charges and ε∞ found by perturbation theory in our DFT code with r²SCAN.", "The zone's boundary is listed only where a wave doubles the cell.", "The dispersion's lines are in the reciprocal axes of the conventional cell, and run from Γ up to the wave that doubles the primitive cell. At ζ = 0 the longitudinal modes have their shift for that direction.", "A negative frequency is an imaginary one.", "Wavevectors q are in the reciprocal axes of the conventional cell.", "The values leave out spin–orbit coupling.", "The remaining notes are on the crystal's structure and ground state.", "A real form can lie above another if it is made at high pressure or temperature. DFT can also misrank two forms, as r²SCAN puts rutile above anatase, and hcp Co above bcc.", "The gap in r²SCAN is typically 20 to 30% too narrow, by our tests.", "With spin–orbit coupling a gap in r²SCAN is usually too narrow, so it needn't be nearer the real one than the gap without."], "caution": "Some of these results are doubtful; see the notes after them.", "structure": {"cell": {"a": 5.742, "c": 8.295}, "sites": [["Sr", "4b", 0, 0.5, 0.25], ["Hf", "4c", 0, 0, 0], ["O", "4a", 0, 0, 0.25], ["O", "8h", 0.1958, 0.6958, 0]], "relaxed_in": "r²SCAN", "starting_structure": "a calculated one from the Materials Project"}, "values": {"has_imaginary_modes": true, "most_imaginary_frequency_cm-1": -74, "most_imaginary_at": "Γ", "highest_frequency_cm-1": 830, "optical_frequencies_at_gamma_cm-1": [-74, -74, 106, 106, 132, 132, 140, 146, 186, 186, 213, 213, 223, 229, 252, 257, 261, 261, 396, 396, 420, 536, 536, 562, 598, 604, 830], "frequencies_at_zone_boundary_cm-1": {"q = (1/2, 1/2, 0)": [-56, 83, 86, 99, 101, 102, 106, 111, 132, 154, 162, 198, 203, 216, 236, 271, 272, 301, 308, 317, 332, 361, 426, 430, 508, 523, 550, 609, 751, 808], "q = (0, 0, 1)": [66, 66, 90, 90, 100, 100, 103, 114, 156, 156, 170, 188, 233, 257, 257, 258, 258, 258, 311, 311, 313, 313, 431, 447, 526, 526, 537, 601, 779, 791], "q = (1/2, 0, 1/2)": [74, 74, 88, 88, 96, 96, 132, 132, 151, 151, 182, 182, 198, 198, 220, 220, 259, 259, 332, 332, 355, 355, 423, 423, 565, 565, 581, 581, 781, 781]}, "dispersion_cm-1": {"(ζ, 0, 0)": {"ζ = 0": [-74, -74, 0, 0, 0, 106, 132, 132, 132, 140, 146, 186, 212, 213, 223, 229, 231, 251, 257, 261, 395, 396, 396, 420, 536, 562, 598, 604, 710, 830], "ζ = 1/2": [70, 71, 85, 95, 96, 108, 121, 133, 140, 142, 156, 164, 199, 238, 245, 256, 263, 273, 279, 290, 361, 375, 420, 427, 551, 562, 568, 588, 752, 806], "ζ = 1": [66, 66, 90, 90, 100, 100, 103, 114, 156, 156, 170, 188, 233, 257, 257, 258, 258, 258, 311, 311, 313, 313, 431, 447, 526, 526, 537, 601, 779, 791]}, "(ζ, ζ, 0)": {"ζ = 0": [-74, -74, 0, 0, 0, 106, 132, 132, 132, 140, 146, 186, 212, 213, 223, 229, 231, 251, 257, 261, 395, 396, 396, 420, 536, 562, 598, 604, 710, 830], "ζ = 1/4": [-68, 59, 64, 96, 107, 108, 117, 121, 142, 145, 148, 166, 202, 211, 234, 241, 252, 275, 277, 278, 374, 399, 413, 414, 529, 557, 567, 606, 732, 819], "ζ = 1/2": [-56, 83, 86, 99, 101, 102, 106, 111, 132, 154, 162, 198, 203, 216, 236, 271, 272, 301, 308, 317, 332, 361, 426, 430, 508, 523, 550, 609, 751, 808]}, "(0, 0, ζ)": {"ζ = 0": [-74, -74, 0, 0, 0, 106, 106, 132, 132, 140, 153, 186, 186, 213, 213, 229, 251, 257, 261, 261, 396, 396, 411, 420, 536, 536, 598, 604, 734, 830], "ζ = 1/2": [52, 52, 74, 74, 110, 110, 122, 122, 123, 123, 174, 179, 213, 213, 239, 252, 252, 255, 263, 263, 372, 372, 423, 434, 531, 531, 584, 600, 759, 810], "ζ = 1": [66, 66, 90, 90, 100, 100, 103, 114, 156, 156, 170, 188, 233, 257, 257, 258, 258, 258, 311, 311, 313, 313, 431, 447, 526, 526, 537, 601, 779, 791]}}, "density_of_states": {"bin_width_cm-1": 50, "percent_of_modes": [1, 15, 16, 8, 12, 11, 6, 4, 7, 0, 4, 8, 1, 0, 1, 4, 2], "percent_imaginary": 0.8}, "mean_frequency_cm-1": null, "zero_point_energy_meV_per_atom": null, "vibrational_entropy_J_per_K_mol_atoms": null, "isochoric_heat_capacity_J_per_K_mol_atoms": null}, "ground_state": {"method": "r²SCAN", "program": "our DFT code", "energy_above_hull_meV_per_atom": 7, "magnetic_order": "none"}, "notes_on_the_results": {"notes": ["There are imaginary modes at 3 of the 10 wavevectors that were calculated. The lowest calculated mode is 74i cm⁻¹ at Γ. It has 88% of its kinetic energy on O and 12% on Sr. O moves furthest. So the crystal would distort at 0 K, unless zero-point motion prevents it. Heat can make such a structure stable, which harmonic phonons can't show.", "The optical frequencies at Γ are without the shift of the longitudinal modes, which takes none above the highest.", "The sums over the modes don't count as values, since they need every mode to be real. With every imaginary mode, which is 0.8% of all, taken as a real one of the same size, the sums over the zone give a mean frequency of 293 cm⁻¹, a zero-point energy of 54.6 meV per atom, and at 298 K an entropy of 25.1 and a heat capacity of 20.5 J/(K·mol of atoms). The lowest gap in the spectrum runs from 447 to 508 cm⁻¹.", "The remaining notes are on the crystal's structure and ground state.", "The crystal lies 7 meV per atom above another structure of this formula, one from the Materials Project in space group Pnma."]}, "run_times": {"this_property": ["Our DFT code, r²SCAN single point, 26 runs: from 6 s (10 atoms, 4×4×4 k-mesh) to 28 s (20 atoms, 32 k-points) on 4 vCPUs (AMD EPYC), summing to 7.7 min.", "Our DFT code, r²SCAN single point, 30 runs (40 atoms, 16 k-points): 13 to 21 s each on 16 vCPUs (AMD EPYC), summing to 8.4 min.", "Our DFT code, r²SCAN DFPT permittivity and Born charges with their ground state (10 atoms, 75 k-points, further k-points of its own for the field's response): 13 s on 4 vCPUs (AMD EPYC).", "phonopy, phonon spectrum and thermal properties from given force constants (10 atoms): 4 s on 4 vCPUs (Intel Xeon).", "phonopy, phonon density of states from given force constants (10 atoms): 3 s on 4 vCPUs (AMD EPYC).", "phonopy, phonon dispersion from given force constants (10 atoms): 2 s on 4 vCPUs (AMD EPYC).", "Together these used 2.8 vCPU-hours."]}}